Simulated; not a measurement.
{"formula": "NaMgH3", "space_group": "Pnma", "property": "lattice thermal conductivity", "of": {"temperature_K": 600}, "method": {"name": "the phonons' Boltzmann equation with three-phonon, four-phonon and isotope scattering, and wave-like tunnelling between branches, on forces from r²SCAN", "program": "The DFT code, phono3py 4.13 and FourPhonon 1.3, with our own scripts for the force constants", "known_error": "In our tests near 300 K, some in PBEsol, crystals that were too anharmonic for this method or had imaginary modes came out at 0.3 to 4 times the measured value."}, "notes": ["Wavevectors q are in the reciprocal axes of the conventional cell.", "The remaining notes are on the crystal's structure and ground state.", "The gap in r²SCAN is typically 20 to 30% too narrow, by our tests."], "caution": "Some of these results are doubtful; see the notes after them.", "structure": {"cell": {"a": 5.415, "b": 7.604, "c": 5.333}, "sites": [["Na", "4c", 0.0317, 0.25, 0.5061], ["Mg", "4a", 0, 0, 0], ["H", "4c", -0.0245, 0.25, 0.08], ["H", "8d", 0.2075, 0.5418, 0.2938]], "relaxed_in": "r²SCAN", "starting_structure": "a measured one from the Crystallography Open Database"}, "values": {"conductivity_W_per_m_K": null}, "ground_state": {"method": "r²SCAN", "program": "dft", "energy_above_hull_meV_per_atom": 0, "magnetic_order": "none"}, "notes_on_the_results": {"notes": ["The conductivity isn't settled, since at 600 K the calculated widths of its phonons are on average 11.0% of their frequencies, and we trust this perturbation theory only up to 8%. The fitted force constants give no imaginary phonon.", "The solution itself came to 3.03 W/(m K), as a mean over directions. That and the figures below may be far off, and count as no values. In our tests, crystals that were too anharmonic mostly came out at 0.4 to 0.9 times their measured conductivities, but CuI at 4 times. The force constants were fitted to the forces in 70 randomly displaced supercells, with Born charges found by perturbation theory with r²SCAN.", "By direction, the solution came to 3.10 W/(m K) along a, 3.08 along b and 2.90 along c.", "The heat capacity is 3.01 MJ/(m³ K). In displacements as large as classical thermal motion's, the cubic forces are 28% of the harmonic ones. The strongest bonds set that figure, which says little of a loosely held atom. Over all the modes, most of which carry little heat, the phonons' widths are on average 11.0% of their frequencies. Four-phonon collisions make 24% of the scattering of those that carry the heat.", "Half of the heat is carried by phonons below 80 cm⁻¹, and nine tenths below 497, in a spectrum that reaches 1490 and whose widest gap runs from 981 to 1127. Half is carried by free paths of over 15 nm, in modes that hold 0.54% of the heat capacity. Half is carried by phonons that are faster than 4.0 km/s, and half by those that live longer than 2.8 ps. These medians follow whichever modes still carry the heat, so more scattering can raise them.", "By frequency, in steps of 100 cm⁻¹ from zero, the shares of the heat are 62, 12, 14, 0, 2, 3, 2 and 2%, with 3% above 800. By branch, counted from the lowest at each wavevector, the first 6 carry 20, 21, 25, 1, 1 and 0%, and the other 54 together 32%.", "These are the 8 modes with the largest shares of the heat on this mesh of 315 wavevectors, each with its number of equivalent wavevectors, its frequency, speed and lifetime, and their joint share: branch 3 at q = (1/7, 0, 1/9), ×4, 76 cm⁻¹, 6.3 km/s, 5.9 ps, 4.1%; branch 3 at q = (0, 1/5, 0), ×2, 60 cm⁻¹, 6.6 km/s, 8.3 ps, 3.9%; branch 3 at q = (1/7, 0, 0), ×2, 62 cm⁻¹, 6.6 km/s, 8.0 ps, 3.8%; branch 3 at q = (0, 0, 1/9), ×2, 50 cm⁻¹, 7.0 km/s, 9.8 ps, 3.7%; branch 3 at q = (1/7, 1/5, 1/9), ×8, 101 cm⁻¹, 6.2 km/s, 2.5 ps, 3.0%; branch 3 at q = (1/7, 1/5, 0), ×4, 91 cm⁻¹, 6.6 km/s, 3.5 ps, 2.7%; branch 2 at q = (1/7, 0, 0), ×2, 43 cm⁻¹, 4.7 km/s, 10 ps, 2.5%; branch 2 at q = (1/7, 0, 1/9), ×4, 53 cm⁻¹, 4.4 km/s, 7.0 ps, 2.3%. The modes nearest Γ also stand for the longer waves that the mesh misses, so their shares, and those of the lowest frequencies, depend on the mesh. The four-phonon rates are sampled at random, so the lifetime and share of a mode that is scattered mostly that way can be far off.", "It would be 25% higher without four-phonon scattering, 1% higher with one isotope of each element, and the same by relaxation times, which treat every collision as resisting the flow. Tunnelling between modes gives 27% of it, or 0.81 W/(m K), which is left out of the shares of the heat above. Our own correction for the longest sound waves, which phono3py's mesh samples poorly, gives 13% of the conductivity. In grains of 100 nm, whose walls scatter every phonon, it is 2.63 W/(m K), or 87% as much. That includes 0.82 W/(m K) of tunnelling, which was calculated again with the walls' scattering added to the modes' widths. Of the heat in those grains, tunnelling aside, half is carried below 91 cm⁻¹ and nine tenths below 559, and the lowest three branches carry 60%. With tunnelling, the conductivity within such a grain is 2.68 W/(m K) along a, 2.66 along b and 2.55 along c. Tunnelling isn't calculated again for the mean values without four-phonon scattering and with one isotope of each element, but is held at 0.81 W/(m K).", "By the fitted force constants, the lowest optical mode at Γ is 116 cm⁻¹, moving the atoms mostly along a, with 85% of its kinetic energy on Na and 14% on Mg; and the lowest mode of the waves that double the cell, at q = (0, 1/2, 0), is 94 cm⁻¹, moving the atoms mostly along a, with 67% of its kinetic energy on Na and 31% on Mg. A mode can be low because its atoms are heavy, so these shares needn't show which atom is held most loosely.", "At 600 K its phonons are strongly damped. Heat then also shifts their frequencies, which is left out, and can change the value by a third or more. Hydrogen's zero-point motion is large, and its effect on the force constants is left out. In our test, r²SCAN gave LiH 1.5 times its measured conductivity, and NaH 3 times a pressed pellet's.", "A separate calculation of its harmonic spectrum, by frozen waves, found no imaginary mode at its own wavevectors."]}, "run_times": {"this_property": ["Drawing of randomly displaced supercells: 2 s on 4 vCPUs (AMD EPYC).", "r²SCAN single point, 74 runs: from 7 s (60 atoms, 12 k-points) to 27 s (100 atoms, 18 k-points) on 16 vCPUs, summing to 16 min.", "r²SCAN DFPT permittivity and Born charges with their ground state (20 atoms, 36 k-points, further k-points of its own for the field's response): 9 s on 16 vCPUs (AMD EPYC).", "phono3py and FourPhonon, phonon Boltzmann transport with three-phonon scattering and randomly sampled four-phonon processes, after a fit of force constants to given forces (20 atoms, 315 three-phonon q-points): 7.0 min on 16 vCPUs (AMD EPYC).", "Together these used 6.1 vCPU-hours."]}}